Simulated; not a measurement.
{"formula": "Y2GeSi2", "space_group": "Immm", "property": "plasma frequency and Fermi velocity", "method": {"name": "r²SCAN", "program": "The DFT code and BoltzTraP2 26.3.1", "known_error": "In our tests on 28 metals, its plasma frequencies missed the measured ones by 13% in the median and were mostly too high, most of all in the magnets Fe and FeSn, at 1.7 and 2.6 times the measured."}, "notes": ["BoltzTraP2 interpolated the bands from 2178 irreducible k-points. The sums over the Fermi surface are at 300 K, without spin–orbit coupling. The plasma frequency is Drude's, unscreened. All electrons are taken to have one mean free path λ, which isn't calculated. Correlations that make electrons heavier are left out."], "values": {"plasma_frequency_eV": 3.86, "rms_fermi_velocity_1e5_m_per_s": 7.0, "resistivity_times_mean_free_path_1e-16_ohm_m2": 24.5, "lowest_plasma_frequency_eV": 3.17, "highest_plasma_frequency_eV": 4.81, "resistivity_times_mean_free_path_along_best_axis_1e-16_ohm_m2": 18.3, "resistivity_times_mean_free_path_along_worst_axis_1e-16_ohm_m2": 29.9}, "structure": {"cell": {"a": 4.017, "b": 6.148, "c": 8.399}, "sites": [["Y", "4i", 0, 0, 0.2752], ["Ge", "2b", 0, 0.5, 0.5], ["Si", "4g", 0, 0.3063, 0]], "relaxed_in": "r²SCAN", "starting_structure": "a calculated one from the Alexandria database"}, "ground_state": {"method": "r²SCAN", "program": "dft", "energy_above_hull_meV_per_atom": 49, "magnetic_order": "none"}, "notes_on_the_results": {"notes": ["The plasma frequency is 4.81 eV along b, 3.39 along a and 3.17 along c, with a root mean square of 3.86. On their own k-mesh, these sums have 0.24 states per eV and atom at the Fermi level.", "The resistivity times λ is 18.3 × 10⁻¹⁶ Ω m² along b, 29.3 along a and 29.9 along c, with a harmonic mean of 24.5."]}, "run_times": {"this_property": ["r²SCAN single point with band energies, 5 runs (5 atoms, 576 k-points): from 13 s (bands at 136 k-points) to 39 s (bands at 320 k-points) on 4 vCPUs (Intel Xeon), summing to 2.1 min.", "r²SCAN single point with band energies, 2 runs (5 atoms, 576 k-points): 8 s (bands at 832 k-points) and 17 s (bands at 2,178 k-points) on 16 vCPUs (Intel Xeon).", "BoltzTraP2, band interpolation and Boltzmann transport, 4 runs (5 atoms, 3 bands): from 8 s (832 irreducible k-points) to 34 s (2,178 irreducible k-points) on 4 vCPUs, summing to 61 s.", "Together these used 19 vCPU-minutes."]}}